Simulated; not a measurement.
{"formula": "GdScO3", "space_group": "R-3c", "property": "band gap", "method": {"name": "HSE06, without phonons or spin–orbit coupling", "program": "dft", "known_error": "In our tests on crystals other than halides to which it gave 4 to 6 eV, HSE06 missed 14 measured band gaps by 0.4 eV on average, nearly always too narrow, and 28 edges of absorption by as much, either way."}, "notes": ["HSE06 with spin–orbit coupling isn't set up here for magnets.", "The remaining notes are on the crystal's structure and ground state.", "r²SCAN can choose the wrong magnetic order, or give one to a crystal that really has none."], "structure": {"cell": {"a": 5.67, "c": 13.604}, "sites": [["Gd", "6a", 0, 0, 0.25], ["Sc", "6b", 0, 0, 0], ["O", "18e", 0.3932, 0, 0.25]], "relaxed_in": "r²SCAN", "starting_structure": "a calculated one from the Open Quantum Materials Database"}, "values": {"band_gap_eV": 5.47, "gap_type": "direct", "valence_top_at": "Γ", "conduction_bottom_at": "Γ", "least_direct_gap_eV": 5.47, "band_gap_with_spin_orbit_eV": null}, "ground_state": {"method": "r²SCAN", "program": "dft", "energy_above_hull_meV_per_atom": 76, "band_gap_eV": 4.27, "magnetic_order": "antiferromagnetic"}, "notes_on_the_results": {"notes": ["The remaining notes are on the crystal's structure and ground state.", "The crystal lies 76 meV per atom above another structure of this formula, a measured one (COD 1539552) in space group Pnma."]}, "run_times": {"this_property": ["HSE06 single point with band energies (10 atoms, 50 k-points, bands at 2 k-points, spin-polarised): 29 s on 16 vCPUs (AMD EPYC)."]}}